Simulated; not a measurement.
{"formula": "LaPdScSe3", "space_group": "P2_1/m", "property": "plasma frequency and Fermi velocity", "method": {"name": "r²SCAN", "program": "The DFT code and BoltzTraP2 26.3.1", "known_error": "In our tests on 28 metals, its plasma frequencies missed the measured ones by 13% in the median and were mostly too high, most of all in the magnets Fe and FeSn, at 1.7 and 2.6 times the measured."}, "notes": ["BoltzTraP2 interpolated the bands from 544 irreducible k-points. The sums over the Fermi surface are at 300 K, without spin–orbit coupling. The plasma frequency is Drude's, unscreened. All electrons are taken to have one mean free path λ, which isn't calculated. Correlations that make electrons heavier are left out."], "caution": "Some of these results are doubtful; see the notes after them.", "structure": {"cell": {"a": 7.57, "b": 3.976, "c": 9.378, "beta": 105.2}, "sites": [["La", "2e", 0.2262, 0.25, 0.2886], ["Pd", "2e", 0.0987, 0.25, 0.5985], ["Sc", "2e", 0.6908, 0.25, 0.1728], ["Se", "2e", 0.0747, 0.25, 0.8612], ["Se", "2e", 0.5723, 0.25, 0.8643], ["Se", "2e", 0.7027, 0.25, 0.4601]], "relaxed_in": "r²SCAN", "starting_structure": "a calculated one from the Alexandria database"}, "values": {"plasma_frequency_eV": 0.38, "rms_fermi_velocity_1e5_m_per_s": 1.95, "resistivity_times_mean_free_path_1e-16_ohm_m2": 703, "lowest_plasma_frequency_eV": 0.18, "highest_plasma_frequency_eV": 0.48, "resistivity_times_mean_free_path_along_best_axis_1e-16_ohm_m2": 452, "resistivity_times_mean_free_path_along_worst_axis_1e-16_ohm_m2": null}, "ground_state": {"method": "r²SCAN", "program": "dft", "energy_above_hull_meV_per_atom": 40, "magnetic_order": "none"}, "notes_on_the_results": {"notes": ["The plasma frequency is 0.48 eV along b, 0.41 at 7° from a and 0.18 at 7° from the normal to the ab plane, with a root mean square of 0.38. On their own k-mesh, these sums have 0.033 states per eV and atom at the Fermi level.", "The resistivity times λ is 452 × 10⁻¹⁶ Ω m² along b, 614 at 6° from a and 2400 at 6° from the normal to the ab plane, with a harmonic mean of 703. A product of over 999 isn't given as a value, since it is only rough, and the k-mesh's noise can make it far too low.", "A plasma frequency under 0.2 eV may be mostly the k-mesh's noise.", "In this method it has few carriers, whose number rests on a slight overlap of the bands, so these figures are only rough.", "The remaining notes are on the crystal's structure and ground state.", "The ground state's bands, in r²SCAN, touch or overlap only slightly, and that functional can close a real gap."]}, "run_times": {"this_property": ["r²SCAN single point with band energies, 5 runs (12 atoms, 168 k-points): from 14 s (bands at 84 k-points) to 35 s (bands at 544 k-points) on 16 vCPUs (AMD EPYC), summing to 1.9 min.", "BoltzTraP2, band interpolation and Boltzmann transport, 3 runs (12 atoms, 4 bands): from 2 s (84 irreducible k-points) to 3 s (544 irreducible k-points) on 4 vCPUs, summing to 7 s.", "Together these used 31 vCPU-minutes."]}}